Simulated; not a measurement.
{"formula": "Ga2SnGeS6", "space_group": "Fdd2", "property": "a calculation that gave no result", "of": "a U for most anions' p and metals' d shells, and the gap", "method": {"name": "ACBN0, starting from the crystal as relaxed in r²SCAN+rVV10", "program": "Octopus 16.4", "in_general": "ACBN0 gives most anions' p shells and most metals' filled or filling d shells a U, from their Hartree–Fock energy, self-consistently in PBEsol without spin–orbit coupling. Its orbitals aren't orthogonalised, which can change gaps by 1 eV. A magnet starts from its ground state's order, and its orbitals' states aren't searched. On 67 crystals, four magnetic, our tests missed measured gaps by 0.5 eV on average, and by up to 2.4. Our own scripts read the gaps from them."}, "notes": ["Its times may leave out other runs that it had begun."], "structure": {"cell": {"a": 7.167, "b": 45.27, "c": 11.646}, "sites": [["Ga", "16b", 0.0075, 0.1844, 0], ["Ga", "16b", 0.0268, 0.1336, 0.2306], ["Sn", "16b", 0.04, 0.3256, 0.0976], ["Ge", "8a", 0, 0, 0.3129], ["Ge", "8a", 0, 0, 0.8022], ["S", "16b", -0.0021, 0.0397, 0.2031], ["S", "16b", 0.0135, 0.3695, 0.924], ["S", "16b", -0.0049, 0.1441, 0.8933], ["S", "16b", 0.0074, 0.2544, 0.1773], ["S", "16b", 0.0172, 0.0392, 0.6861], ["S", "16b", 0.0923, 0.1809, 0.1857]], "relaxed_in": "r²SCAN+rVV10", "starting_structure": "a calculated one from the Materials Project"}, "notes_on_the_results": {"notes": ["The calculation was stopped at our limit on time or memory, which doesn't show that ACBN0 fails here."]}, "run_times": {"this_calculation": ["Octopus, PBEsol ACBN0 self-consistent DFT+U ground state, unfinished (40 atoms, 2×2×2 k-mesh, 136×40×40 real-space grid): 5.9 h on 32 vCPUs (Intel Xeon)."]}}